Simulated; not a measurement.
{"material": "amorphous SiO₂/largely crystalline HfO₂ with an oxide layer of Sn", "family": "dipole layers between amorphous silica and largely crystalline hafnia", "design": {"dopant": "Sn", "codopant": null, "share": 50}, "added_cations_1e14_per_cm2": {"Sn": 7.26}, "method": "Learned potentials made this structure. NEP89 quenched the two films, and PET-MAD relaxed them, and then, with every mass set to 25 u, melted the middle of the stack at 5000 K, held it at 3200 K for 4.5 ps, cooled it to 1400 K in 9 ps and then to 100 K, and relaxed it. r²SCAN at 500 eV (PAW, Γ point, dipole correction) then relaxed it for up to 12 steps, towards 0.12 eV/Å. Atoms tagged 0 stayed where the potentials put them, and those tagged 2 moved as one body. The undoped stacks' and crystalline oxides' values were calculated beforehand in the DFT code, with the same PAW files. A threshold shift is the vacuum step of a blank, which is the same stack with a layer of HfO₂, less this stack's.", "check_against_measurements": "This method missed its check: for six elements, differences between mean shifts were 0.32 V off, where 0.25 was allowed and predicting no change gives 0.44. That supports a large change's direction, and not its size. The other quantities are unchecked. No measured shift was compared for Sn.", "limits": "There is no silicon channel, gate metal or fixed charge, and the layer was put at the interface by hand. The potentials have no explicit long-range electrostatics. PET-MAD's energies favour large dipoles more than r²SCAN's do, so it probably exaggerates differences between layers. The slab's free faces can set its gap. The melt's height is fixed by an assumed volume for each oxide, which the added thickness mostly repeats.", "note": "This is one small glass. Its step scatters from glass to glass by 0.6 to 1.2 V, depending on the layer, so only the mean of many is a prediction. A state's shares are as the DFT code divides it among the atoms, and another division would give other shares.", "zero_of_the_shifts": "The blank only adds HfO₂ to HfO₂, which should shift nothing, yet its vacuum step lies 0.26 ± 0.05 V from that of the stack with no layer, for an unknown cause. So the zero of these shifts is unsure by about that much, and those from the blank were mostly more negative than the measured ones. This layer's mean shift is negative from the blank and positive from the stack with no layer, so the calculation doesn't show which way it moves a threshold.", "threshold_shift_of_all_cells_V": {"mean": -0.005, "standard_error": 0.066, "cells": 121, "mean_from_the_stack_with_no_layer": 0.246}, "r2SCAN": {"vacuum_step_hafnia_less_silica_eV": -0.74, "slab_gap_eV": 1.461, "highest_filled_state_shares": {"O": 0.85, "Si": 0.0, "Hf": 0.03, "Sn": 0.12}, "lowest_empty_state_shares": {"O": 0.54, "Si": 0.02, "Hf": 0.01, "Sn": 0.43}, "threshold_shift_V": -0.611, "largest_force_left_eV_per_angstrom": 0.213, "dopants": {"Sn": {"effective_coordination_number": 4.16, "oxygen_bond_angstrom": 1.998, "share_of_its_oxygens_on_Si": 0.46, "share_of_its_oxygens_on_Hf": 0.38}}, "Si_O_Si_bridges": 41, "oxygens_on_one_Si": 14, "O_O_bonds": 1}, "structure_from_the_learned_potentials": {"cell_angstrom": [10.5, 10.5, 29.0], "elements": "O O O O Si O O Si O Si O Si O O O O O Si Si O O Si Si Si O Si O O O Si O O O Si Si O O O Si O Si O O Si O Si O O Si O O O O O Si O O O O O O Si O Si Si O O O Si O O Si O O Hf O O O O O Hf O Hf Hf O O O Hf Hf O Hf Hf O O Hf Hf O O O O O O O O O Hf O O Hf Hf O O O O O O O Hf O O O Hf Hf Hf O Hf Hf O O O Hf O O O Hf O O O Hf O Hf O Hf O Sn O O O Sn Sn Sn O O O Sn O O O O Sn Sn O O Sn O O O O", "tags": "111010101100111010101010011111110101000001110000000000011001110011110001112212122212112122222111111122121221212212112121112111222212211221112122111111111111111111111111", "positions_angstrom": [[2.377, 5.32, 14.166], [7.916, 8.201, 9.63], [9.665, 3.378, 11.412], [5.884, 2.443, 5.4], [0.192, 2.158, 11.105], [0.564, 1.267, 5.315], [4.1, 3.276, 11.611], [8.22, 1.629, 8.2], [8.788, 5.781, 8.96], [2.906, 6.053, 10.044], [4.979, 0.571, 7.166], [3.121, 4.092, 7.583], [8.144, 1.838, 9.805], [0.583, 9.367, 9.752], [3.556, 7.524, 13.14], [8.508, 2.124, 5.161], [9.487, 8.641, 11.718], [9.2, 8.319, 5.778], [1.608, 8.46, 8.9], [8.0, 7.351, 5.172], [5.684, 0.884, 9.787], [5.835, 0.018, 8.419], [7.952, 8.643, 11.193], [1.862, 1.843, 8.678], [3.276, 1.653, 5.532], [4.332, 8.043, 8.845], [9.411, 5.866, 10.276], [3.208, 4.858, 9.008], [8.74, 5.449, 12.748], [3.244, 5.909, 12.964], [6.943, 3.893, 13.869], [1.673, 6.951, 9.509], [7.012, 6.582, 7.449], [8.737, 4.727, 11.299], [3.934, 6.487, 6.07], [3.111, 9.077, 9.08], [9.583, 1.3, 7.397], [5.411, 6.386, 5.376], [4.66, 1.943, 6.35], [0.157, 7.94, 5.128], [6.974, 6.236, 5.847], [10.252, 0.664, 11.587], [3.042, 1.721, 9.76], [7.865, 5.259, 14.114], [1.915, 0.639, 7.586], [9.534, 1.0, 5.794], [1.792, 3.168, 7.715], [2.84, 7.321, 5.211], [8.152, 7.243, 8.409], [7.395, 0.229, 8.012], [2.162, 9.77, 5.325], [4.149, 7.168, 7.512], [7.429, 4.682, 5.529], [3.195, 5.057, 6.295], [1.643, 8.293, 5.708], [6.648, 1.967, 12.067], [4.278, 6.979, 10.072], [9.048, 9.944, 5.526], [7.467, 2.858, 7.442], [7.48, 10.175, 11.253], [7.195, 4.482, 10.864], [6.994, 1.11, 10.763], [4.41, 3.12, 7.439], [1.981, 0.748, 5.94], [3.118, 2.022, 11.385], [0.482, 2.001, 9.515], [5.63, 8.948, 8.665], [2.551, 5.587, 11.539], [7.337, 3.072, 5.834], [9.196, 7.953, 7.38], [1.437, 8.235, 7.305], [0.242, 9.615, 11.367], [4.04, 5.918, 19.848], [0.555, 8.658, 20.236], [2.219, 0.545, 23.444], [0.466, 6.943, 23.868], [2.434, 0.982, 18.153], [2.222, 9.792, 21.86], [9.208, 6.214, 18.204], [5.72, 9.799, 21.856], [9.218, 0.546, 23.442], [5.719, 7.272, 22.057], [9.133, 10.122, 19.724], [5.719, 0.549, 23.44], [7.625, 2.625, 16.381], [0.584, 3.399, 20.15], [5.719, 2.022, 22.05], [7.34, 2.156, 18.456], [7.47, 8.386, 22.34], [7.47, 4.503, 23.813], [5.719, 5.798, 23.445], [0.47, 3.131, 22.342], [3.97, 4.502, 23.816], [0.45, 5.916, 20.071], [7.479, 7.477, 18.298], [0.834, 2.276, 18.318], [7.416, 0.743, 20.061], [3.99, 3.416, 20.303], [2.14, 6.227, 18.25], [3.681, 6.83, 16.342], [0.469, 4.501, 23.813], [9.22, 7.267, 22.047], [3.985, 0.683, 20.128], [7.472, 6.946, 23.867], [7.481, 8.669, 20.089], [7.47, 3.135, 22.339], [2.219, 7.264, 22.054], [6.924, 6.501, 14.52], [3.968, 8.384, 22.344], [9.205, 4.819, 19.741], [7.469, 9.753, 23.815], [0.468, 9.751, 23.81], [7.48, 3.408, 20.174], [2.219, 2.014, 22.052], [1.974, 8.879, 18.023], [3.818, 8.643, 20.094], [3.967, 6.944, 23.872], [5.809, 4.862, 19.725], [9.22, 2.017, 22.052], [1.614, 2.491, 11.825], [5.663, 3.439, 18.298], [2.256, 4.83, 19.779], [3.968, 3.135, 22.342], [4.13, 7.274, 18.253], [7.511, 5.935, 20.007], [2.225, 10.04, 19.704], [2.219, 5.795, 23.445], [5.718, 4.55, 21.858], [3.968, 1.694, 23.868], [3.97, 9.752, 23.817], [4.063, 2.145, 18.722], [7.468, 1.696, 23.865], [9.217, 9.795, 21.857], [0.377, 0.705, 19.606], [5.701, 10.036, 19.717], [9.22, 4.544, 21.856], [0.469, 1.692, 23.871], [2.517, 3.482, 18.278], [0.401, 7.338, 18.59], [2.563, 9.955, 15.055], [9.219, 5.797, 23.439], [0.669, 7.392, 16.29], [0.47, 8.38, 22.339], [2.221, 4.543, 21.86], [9.504, 3.442, 16.223], [6.93, 7.683, 11.941], [5.654, 0.939, 18.169], [8.214, 0.404, 14.753], [1.967, 5.852, 16.066], [5.868, 3.83, 12.159], [1.146, 9.374, 16.198], [0.77, 4.382, 16.629], [8.562, 0.562, 17.912], [8.916, 5.026, 15.29], [8.83, 9.891, 16.308], [3.611, 0.751, 12.219], [9.257, 3.33, 18.291], [1.507, 9.23, 12.27], [0.117, 1.803, 16.501], [6.609, 1.637, 14.776], [3.213, 9.618, 13.238], [7.642, 8.36, 16.509], [5.619, 8.683, 18.255], [5.685, 7.539, 13.445], [5.871, 6.192, 18.098], [9.432, 8.754, 18.274], [4.874, 5.532, 12.884], [5.165, 9.41, 13.728]]}, "structure_after_r2SCAN": {"cell_angstrom": [10.5, 10.5, 29.0], "elements": "O O O O Si O O Si O Si O Si O O O O O Si Si O O Si Si Si O Si O O O Si O O O Si Si O O O Si O Si O O Si O Si O O Si O O O O O Si O O O O O O Si O Si Si O O O Si O O Si O O Hf O O O O O Hf O Hf Hf O O O Hf Hf O Hf Hf O O Hf Hf O O O O O O O O O Hf O O Hf Hf O O O O O O O Hf O O O Hf Hf Hf O Hf Hf O O O Hf O O O Hf O O O Hf O Hf O Hf O Sn O O O Sn Sn Sn O O O Sn O O O O Sn Sn O O Sn O O O O", "tags": "111010101100111010101010011111110101000001110000000000011001110011110001112212122212112122222111111122121221212212112121112111222212211221112122111111111111111111111111", "positions_angstrom": [[2.713, 5.187, 14.069], [7.916, 8.093, 9.716], [9.765, 3.299, 11.528], [5.884, 2.443, 5.4], [0.311, 2.095, 11.159], [0.564, 1.267, 5.315], [4.251, 3.188, 11.514], [8.22, 1.629, 8.2], [8.791, 5.743, 8.892], [2.947, 6.066, 10.008], [4.979, 0.571, 7.166], [3.121, 4.092, 7.583], [8.188, 1.784, 9.827], [0.613, 9.38, 9.748], [3.757, 7.485, 13.091], [8.508, 2.124, 5.161], [9.59, 8.586, 11.742], [9.2, 8.319, 5.778], [1.634, 8.47, 8.887], [8.0, 7.351, 5.172], [5.736, 0.848, 9.838], [5.835, 0.018, 8.419], [8.034, 8.546, 11.275], [1.862, 1.843, 8.678], [3.276, 1.653, 5.532], [4.353, 8.051, 8.828], [9.528, 5.724, 10.159], [3.229, 4.853, 9.001], [8.742, 5.42, 12.641], [3.464, 5.875, 12.853], [7.102, 3.752, 13.765], [1.704, 6.968, 9.518], [7.012, 6.582, 7.449], [8.851, 4.645, 11.221], [3.934, 6.487, 6.07], [3.136, 9.088, 9.065], [9.583, 1.3, 7.397], [5.411, 6.386, 5.376], [4.66, 1.943, 6.35], [0.157, 7.94, 5.128], [6.974, 6.236, 5.847], [10.338, 0.618, 11.655], [3.095, 1.711, 9.691], [8.01, 5.194, 14.071], [1.915, 0.639, 7.586], [9.534, 1.0, 5.794], [1.792, 3.168, 7.715], [2.84, 7.321, 5.211], [8.152, 7.243, 8.409], [7.395, 0.229, 8.012], [2.162, 9.77, 5.325], [4.149, 7.168, 7.512], [7.429, 4.682, 5.529], [3.195, 5.057, 6.295], [1.643, 8.293, 5.708], [6.801, 1.862, 12.157], [4.316, 6.989, 10.052], [9.048, 9.944, 5.526], [7.467, 2.858, 7.442], [7.56, 10.092, 11.29], [7.333, 4.308, 10.746], [7.081, 0.993, 10.757], [4.41, 3.12, 7.439], [1.981, 0.748, 5.94], [3.245, 1.947, 11.304], [0.517, 1.983, 9.562], [5.657, 8.95, 8.666], [2.652, 5.564, 11.501], [7.337, 3.072, 5.834], [9.196, 7.953, 7.38], [1.437, 8.235, 7.305], [0.335, 9.565, 11.375], [4.519, 5.897, 19.575], [0.99, 8.642, 19.945], [2.692, 0.518, 23.161], [0.939, 6.917, 23.586], [2.888, 0.959, 17.887], [2.695, 9.765, 21.577], [9.675, 6.164, 17.934], [6.192, 9.772, 21.574], [9.691, 0.519, 23.159], [6.192, 7.245, 21.774], [9.592, 10.065, 19.466], [6.192, 0.522, 23.158], [8.179, 2.451, 15.871], [1.03, 3.378, 19.823], [6.192, 1.995, 21.768], [7.794, 2.078, 18.214], [7.943, 8.359, 22.057], [7.942, 4.476, 23.531], [6.192, 5.771, 23.162], [0.943, 3.104, 22.059], [4.443, 4.476, 23.534], [0.935, 5.886, 19.773], [7.941, 7.406, 18.071], [1.314, 2.246, 18.059], [7.89, 0.728, 19.778], [4.484, 3.393, 19.999], [2.66, 6.254, 17.971], [4.197, 6.929, 16.0], [0.942, 4.474, 23.531], [9.692, 7.24, 21.765], [4.445, 0.661, 19.846], [7.945, 6.919, 23.584], [7.95, 8.642, 19.82], [7.943, 3.109, 22.057], [2.692, 7.237, 21.771], [6.939, 6.25, 14.592], [4.441, 8.357, 22.061], [9.668, 4.781, 19.473], [7.942, 9.726, 23.532], [0.94, 9.724, 23.528], [7.956, 3.371, 19.884], [2.692, 1.987, 21.77], [2.344, 8.899, 17.748], [4.276, 8.618, 19.752], [4.44, 6.917, 23.589], [6.273, 4.804, 19.448], [9.693, 1.99, 21.77], [1.76, 2.396, 11.834], [6.169, 3.386, 17.982], [2.742, 4.811, 19.508], [4.441, 3.108, 22.059], [4.648, 7.26, 18.006], [7.966, 5.911, 19.72], [2.679, 10.024, 19.442], [2.692, 5.768, 23.163], [6.191, 4.523, 21.576], [4.441, 1.667, 23.585], [4.443, 9.726, 23.534], [4.53, 2.11, 18.439], [7.941, 1.669, 23.583], [9.69, 9.768, 21.574], [0.81, 0.672, 19.296], [6.155, 10.0, 19.45], [9.693, 4.517, 21.573], [0.942, 1.666, 23.589], [2.99, 3.471, 17.989], [0.852, 7.312, 18.33], [2.858, 10.126, 14.877], [9.692, 5.77, 23.157], [1.116, 7.408, 16.009], [0.943, 8.354, 22.056], [2.694, 4.516, 21.578], [10.047, 3.501, 15.998], [7.06, 7.643, 12.142], [6.116, 0.886, 17.895], [8.44, 0.05, 14.278], [2.453, 5.922, 15.893], [5.96, 3.857, 12.03], [1.472, 9.424, 15.99], [1.183, 4.505, 16.447], [8.981, 0.493, 17.583], [9.151, 4.97, 15.14], [9.215, 9.745, 16.041], [3.819, 0.657, 12.042], [9.631, 3.291, 17.97], [1.641, 9.187, 12.226], [0.615, 1.847, 16.193], [7.614, 1.755, 14.113], [3.407, 9.568, 13.106], [8.043, 8.215, 16.165], [6.131, 8.645, 17.985], [5.828, 7.554, 13.69], [6.33, 6.138, 17.812], [9.832, 8.688, 17.997], [5.074, 5.497, 12.732], [5.346, 9.438, 13.702]]}, "run_times": ["melt and quench of 2 cells with the learned potential PET-MAD, 64 runs (168 atoms): 2,210 to 6,397 s each on 4 vCPUs (AMD EPYC, Intel Xeon).", "r²SCAN relaxation, 126 runs (168 atoms): 108 to 1,826 s each on 16 vCPUs (AMD EPYC, Intel Xeon).", "HSE06 single point, 4 runs (168 atoms): 455 to 894 s each on 16 vCPUs (AMD EPYC, Intel Xeon)."]}